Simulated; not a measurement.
{"formula": "SrFe3O(PO4)3", "space_group": "P2_1/m", "property": "band gap and magnetic moments under pressure", "method": {"name": "r²SCAN+U (U = 2.5 eV on Fe), from cells of slightly less and more volume with the shape and atoms relaxed, at 0 K", "program": "dft", "known_error": "In our tests of r²SCAN on nine mostly stiff crystals without moments, the gap's dE/d ln V was on average 1.0 eV from the measured one and its dE/dP 7 meV per GPa, though a soft crystal's error per GPa can be many times that, and those tests say nothing of a magnet's slopes."}, "notes": ["The remaining notes are on the crystal's structure and ground state.", "In our tests on oxides, the gap in r²SCAN with a U missed measured ones by 0.5 eV on average, and was about as often too wide as too narrow.", "r²SCAN+U can choose the wrong magnetic order, or give one to a crystal that really has none."], "caution": "Some of these results are doubtful; see the notes after them.", "values": {"gap_slope_with_pressure_meV_per_GPa": null, "gap_slope_with_log_volume_eV": null, "least_direct_gap_slope_with_log_volume_eV": -3.18, "log_moment_slope_with_log_volume": 0.05, "hydrostatic_bulk_modulus_GPa": 88.1}, "structure": {"cell": {"a": 7.594, "b": 6.377, "c": 10.347, "beta": 99.67}, "sites": [["Sr", "2e", 0.3326, 0.25, 0.7983], ["Fe", "2a", 0, 0, 0], ["Fe", "2e", 0.3474, 0.25, 0.1974], ["Fe", "2e", 0.7883, 0.25, 0.44], ["P", "2e", 0.2156, 0.25, 0.4807], ["P", "2e", 0.6857, 0.25, 0.1148], ["P", "2e", 0.7453, 0.25, 0.7626], ["O", "2e", 0.0236, 0.25, 0.4042], ["O", "2e", 0.1228, 0.25, 0.0904], ["O", "2e", 0.3475, 0.25, 0.3861], ["O", "2e", 0.494, 0.25, 0.0395], ["O", "2e", 0.6497, 0.25, 0.2584], ["O", "2e", 0.7973, 0.25, 0.6271], ["O", "2e", 0.9215, 0.25, 0.8662], ["O", "4f", 0.2097, 0.5527, 0.9097], ["O", "4f", 0.2467, 0.0594, 0.5745], ["O", "4f", 0.3686, 0.5613, 0.2119]], "relaxed_in": "r²SCAN+U (U = 2.5 eV on Fe)", "starting_structure": "a measured one from the Crystallography Open Database"}, "ground_state": {"method": "r²SCAN+U", "program": "dft", "energy_above_hull_meV_per_atom": 0, "band_gap_eV": 2.31, "magnetic_order": "ferrimagnetic", "kind_of_order_is_decided_in_this_method": false}, "notes_on_the_results": {"notes": ["With 2% less and more volume (steps of 0.02 in ln V), and the shape and atoms relaxed, in the same magnetic order, the pressure changes by +1.84 and −1.68 GPa, which is a bulk modulus of 88.1 GPa. Each 1% of volume changes a by 0.62%, b by 0.15% and c by 0.19%, and the angles too.", "The r²SCAN+U gap changes by −8 meV when squeezed and by −4 meV when stretched. Those make no single slope. The squeezed side alone gives a dE/d ln V of 0.39 eV and the stretched side −0.18, and neither counts as a result.", "The least direct gap changes by +63 meV when squeezed and by −64 meV when stretched, so its dE/d ln V is −3.18 eV and its dE/dP is 36.1 meV per GPa.", "The integral of the spin density's size, which is 0.72 μB per atom, changes by −0.10% when squeezed and by +0.10% when stretched, so d ln m/d ln V is 0.05. The net moment doesn't change.", "The remaining notes are on the crystal's structure and ground state.", "The magnetic order is undecided, since the lowest states are too close to rank with confidence."]}, "run_times": {"this_property": ["r²SCAN+U relaxation in a fixed cell, 7 runs (40 atoms, 80 k-points, spin-polarised): from 67 s (4 steps) to 2.6 min (6 steps) on 16 vCPUs (AMD EPYC), summing to 14 min.", "r²SCAN+U single point with band energies, 3 runs (40 atoms, 80 k-points, spin-polarised): from 55 s (bands at 38 k-points) to 74 s (bands at 41 k-points) on 16 vCPUs (AMD EPYC), summing to 3.3 min.", "Together these used 4.5 vCPU-hours."]}}